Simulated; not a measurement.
{"formula": "Pb(SH)Br", "space_group": "C2/m", "property": "relaxed structure and formation energy", "method": {"name": "r²SCAN+rVV10", "program": "dft", "known_error": "On molecular and organic crystals with hydrogen in our tests, none with a Hubbard U, it put 14 formation energies 0.1 eV per atom below their measured enthalpies, and made volumes 5% too small, on average. Its competing phases and elements may have used any of our builds. Put on one zero, their energies agreed within 0.13 meV per atom in nine of ten, but about one magnetic run in fifty ended in another state."}, "notes": ["A learned potential took the relaxation's first steps, and DFT finished it. No distortion of lower symmetry was looked for, except any that an order of spins or orbitals brings, so the crystal may be unstable against one.", "The values with spin–orbit coupling rest on a further run, with no atom moved. All the others leave it out. In our tests on four compounds of Pb, formation energies lay 0.12 eV per atom below measured enthalpies on average without the coupling, and 0.03 below with it.", "The hull is built from a list of measured and predicted phases of these elements, in the same method. Most of those were relaxed by a learned potential and then loosely by DFT, which in a few left the potential's cell as it was.", "Without spin–orbit coupling, which lowers free atoms of Tl, Pb, Bi and Po, the cohesive energy is too high.", "The formation energy leaves out zero-point energy, which matters with so much hydrogen.", "Our list of phases has no other structure of this formula, so none was compared.", "Without spin–orbit coupling, the gap in r²SCAN+rVV10 of a halide of Tl or Pb is typically about 10% too narrow.", "With spin–orbit coupling a gap in r²SCAN+rVV10 is usually too narrow, so it needn't be nearer the real one than the gap without."], "structure": {"cell": {"a": 11.459, "b": 4.27, "c": 8.615, "beta": 117.42}, "sites": [["Pb", "4i", 0.1787, 0, 0.2031], ["H", "4i", 0.0839, 0, 0.632], ["S", "4i", 0.1783, 0, 0.5804], ["Br", "4i", 0.4098, 0, 0.1291]], "relaxed_in": "r²SCAN+rVV10", "before_relaxation": {"source": "a calculated one, made by putting other elements into a structure from the Materials Project or the Crystallography Open Database and relaxing it with the learned potential PET-OMat", "space_group": "C2/m", "cell": {"a": 12.096, "b": 4.354, "c": 8.876, "beta": 115.88}, "sites": [["Pb", "4i", 0.1958, 0, 0.2026], ["H", "4i", 0.0858, 0, 0.6283], ["S", "4i", 0.1797, 0, 0.5846], ["Br", "4i", 0.4037, 0, 0.1168]]}}, "values": {"formation_energy_eV_per_atom": -0.623, "energy_above_hull_meV_per_atom": 7, "cohesive_energy_eV_per_atom": 3.12, "band_gap_eV": 2.43, "gap_is_direct": false, "least_direct_gap_eV": 2.66, "density_g_per_cm3": 5.68, "volume_Å3_per_atom": 23.39, "magnetic_order": "none", "formation_energy_with_spin_orbit_eV_per_atom": -0.559, "band_gap_with_spin_orbit_eV": 2.1, "least_direct_gap_with_spin_orbit_eV": 2.33, "dimensions_of_bonding": 1, "is_polar": false, "nearest_neighbours_Å": {"H–S": 1.35, "Pb–S": 2.81, "H–Br": 2.94}, "neighbours": {"Pb": "3 S (2 at 2.81 and 1 at 3.25 Å) and 5 Br (1 at 3.00, 2 at 3.33 and 2 at 3.56 Å)", "H": "1 S at 1.35 Å, facing 1 S at 2.70 Å (S–H···S 126°)", "S": "1 H at 1.35 Å and 3 Pb (2 at 2.81 and 1 at 3.25 Å, the nearest two 99° apart)", "Br": "2 H at 2.94 Å (bonded to other atoms) and 5 Pb (1 at 3.00, 2 at 3.33 and 2 at 3.56 Å)"}, "shortest_distances_of_other_pairs_Å": {"Pb–Pb": 3.98}, "lowest_mixture_of_other_formulas": [{"formula": "Pb3SBr4", "space_group": "P2_1/m", "share_of_atoms": 0.5, "formation_energy_eV_per_atom": -0.962, "structure_is_by_analogy": true}, {"formula": "H2S", "space_group": "Pbcm", "share_of_atoms": 0.375, "formation_energy_eV_per_atom": -0.175, "structure_is_from": "the Materials Project"}, {"formula": "PbS", "space_group": "Fm-3m", "share_of_atoms": 0.125, "formation_energy_eV_per_atom": -0.671, "structure_is_from": "the Materials Project"}], "energy_above_that_mixture_meV_per_atom": 7}, "notes_on_the_results": {"notes": ["Through its 3 S and 5 Br, Pb shares faces with 3 Pb, edges with 6 Pb, and corners with 4 Pb.", "The strongest bonds, judged by their lengths, form chains, and the shortest contact between those is H–H at 2.20 Å. Between atoms other than H it is Pb–S at 3.25 Å.", "The formation energy is relative to fcc Pb, H₂ molecules, orthorhombic S₈ and solid Br₂.", "No moments survive from a start with parallel spins.", "The band gap is indirect, from a point near k = (0.56, 0.13, 0.19) to the zone-boundary point k = (1, 0, 0). The least direct gap lies at a point near k = (0.92, 0, 0.08). Here k is in the reciprocal axes of the conventional cell."]}, "run_times": {"relaxation_and_ground_state": ["r²SCAN+rVV10 single point, 2 runs (8 atoms): 11 s (36 k-points) and 14 s (54 k-points, spin-polarised) on 4 vCPUs (Intel Xeon).", "r²SCAN+rVV10 relaxation (8 atoms, 54 k-points, 9 steps): 23 s on 4 vCPUs (Intel Xeon).", "r²SCAN+rVV10 relaxation (8 atoms, 240 k-points, 2 steps): 7 s on 16 vCPUs (AMD EPYC).", "r²SCAN+rVV10 single point with band energies (8 atoms, 60 k-points, bands at 106 k-points): 4 s on 16 vCPUs (AMD EPYC).", "r²SCAN+rVV10 single point with band energies, 2 runs (8 atoms, 60 k-points): 13 s (bands at 26 k-points) and 13 s (bands at 10 k-points) on 4 vCPUs (Intel Xeon).", "r²SCAN+rVV10+SOC single point with band energies, 2 runs (8 atoms, 36 k-points): 4 s (bands at 14 k-points) and 6 s (with a search for the band edges over many further k-points) on 16 vCPUs (AMD EPYC).", "Together these used 11 vCPU-minutes."]}}